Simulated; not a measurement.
{"formula": "Sc3Mg12Ag", "space_group": "P4/mmm", "property": "Bader charges", "method": {"name": "r²SCAN, with Bader's analysis of the density", "program": "our DFT code", "known_error": "In our tests on over 100 crystals, our DFT code's and VASP's mean charges of an element differed by 0.01 e in the median, and by about 0.3 e at most, in perchlorates, where our DFT code's match a calculation with all the electrons."}, "notes": ["Sites are numbered by element in the order of the structure's list, and are given only where an element's atoms differ by 0.05 e or more.", "A Bader charge is not an oxidation state: in a salt it's usually smaller, and in an alloy it also counts how the atoms share the space.", "Our own script averages the atoms' charges, and gives any maximum of the density on a bond between two like atoms of a non-metal or metalloid to those atoms.", "Electrons between the atoms, as in an electride, count as an atom's unless the density has a maximum there."], "caution": "The crystal's structure or ground state is in some doubt; see the notes after the results.", "structure": {"cell": {"a": 4.53, "c": 17.267}, "sites": [["Sc", "1a", 0, 0, 0], ["Sc", "2g", 0, 0, 0.2587], ["Mg", "1c", 0.5, 0.5, 0], ["Mg", "1d", 0.5, 0.5, 0.5], ["Mg", "2h", 0.5, 0.5, 0.2626], ["Mg", "4i", 0, 0.5, 0.1299], ["Mg", "4i", 0, 0.5, 0.389], ["Ag", "1b", 0, 0, 0.5]], "relaxed_in": "r²SCAN", "starting_structure": "a calculated one from the Alexandria database"}, "values": {"mean_charges_e": {"Sc": 0.86, "Mg": 0.08, "Ag": -3.59}, "charges_of_unlike_sites_e": {"Mg1": -0.24, "Mg2": 0.65, "Mg3": 0.13, "Mg4": -0.24, "Mg5": 0.33}, "mean_basin_volumes_Å3": {"Sc": 18.9, "Mg": 20.6, "Ag": 50.3}}, "ground_state": {"method": "r²SCAN", "program": "our DFT code", "energy_above_hull_meV_per_atom": 18, "magnetic_order": "antiferromagnetic"}, "notes_on_the_results": {"notes": ["The remaining notes are on the crystal's structure and ground state.", "Only some starts reach its moments, and DFT often gives such a metal moments that the real one lacks, so this one's may not be real."]}, "run_times": {"this_property": ["Our DFT code, r²SCAN single point with Bader charges (32 atoms, 128 k-points, spin-polarised): 76 s on 16 vCPUs (AMD EPYC)."]}}